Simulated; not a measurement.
{"formula": "C5H5ON3", "space_group": "P-1", "property": "effective masses", "method": {"name": "r²SCAN+rVV10 without spin–orbit coupling or phonons, as the bare bands' conductivity masses, averaged over each edge's carriers at 300 K", "program": "The DFT code and BoltzTraP2 26.3.1", "known_error": "We have no test on crystals of molecules, whose masses depend strongly on the functional, and whose real carriers often hop as small polarons."}, "notes": ["A carrier's mass is the harmonic mean over directions.", "The distance to the next band is the least at one k-point, among the states within 0.1 eV of the edge.", "Values are capped at 50 mₑ. A heavier mass is only rough, and the interpolation's noise can make it far too light.", "Coordinates of k are in the reciprocal axes of the conventional cell.", "The remaining notes are on the crystal's structure and ground state.", "In a crystal of molecules, the gap in r²SCAN+rVV10 was typically 35 to 45% narrower than by G₀W₀ in our tests."], "values": {"electron_mass_mₑ": 2.6, "electron_masses_by_direction_mₑ": {"at 7° from a": 1.2, "at 19° from b": 3.9, "at 17° from the normal to the ab plane": 11}, "electron_density_of_states_mass_mₑ": 4.1, "effective_density_of_conduction_states_at_300_K_per_cm3": 2.1e+20, "conduction_bottom_at": "near k = (0, 0.42, 0.25)", "distance_to_the_next_conduction_band_eV": 0.19, "hole_mass_mₑ": 2.4, "hole_masses_by_direction_mₑ": {"at 3° from b": 0.99, "at 14° from [10−1]": 4.6, "at 29° from [101]": "over 50"}, "hole_density_of_states_mass_mₑ": 7.5, "effective_density_of_valence_states_at_300_K_per_cm3": 5.1e+20, "valence_top_at": "zone-boundary point k = (0, 0, 0.5)", "distance_to_the_next_valence_band_eV": 0.13}, "structure": {"cell": {"a": 5.027, "b": 5.658, "c": 9.717, "alpha": 97.32, "beta": 99.52, "gamma": 106.59}, "sites": [["C", "2i", 0.0115, 0.389, 0.2233], ["C", "2i", 0.0761, 0.4188, 0.7147], ["C", "2i", 0.2138, 0.4411, 0.1256], ["C", "2i", 0.2624, 0.8849, 0.6659], ["C", "2i", 0.3517, 0.6928, 0.6045], ["H", "2i", 0.0003, 0.231, 0.7371], ["H", "2i", 0.2044, 0.0768, 0.0966], ["H", "2i", 0.3391, 0.0745, 0.6461], ["H", "2i", 0.4255, 0.2701, 0.0039], ["H", "2i", 0.5022, 0.7268, 0.5352], ["O", "2i", 0.3048, 0.657, 0.1016], ["N", "2i", 0.08, 0.8441, 0.7515], ["N", "2i", 0.2577, 0.4593, 0.6278], ["N", "2i", 0.2847, 0.2461, 0.0702]], "relaxed_in": "r²SCAN+rVV10", "starting_structure": "a measured one from the Crystallography Open Database"}, "ground_state": {"method": "r²SCAN+rVV10", "program": "dft", "energy_above_hull_meV_per_atom": 203, "magnetic_order": "none"}, "notes_on_the_results": {"notes": ["Holes, whose edge lies at the zone-boundary point k = (0, 0, 0.5): 0.99 mₑ at 3° from b, 4.64 at 14° from [10−1] and 140 at 29° from [101], with a harmonic mean of 2.44. Their density-of-states mass, with all bands and valleys, is 7.49 mₑ. At the edge's own wavevector, the next band lies 0.23 eV lower. Among the states within 0.1 eV of the edge, that vertical distance falls to about 0.13 eV."]}, "run_times": {"this_property": ["r²SCAN+rVV10 single point with band energies, 6 runs (28 atoms, 40 k-points): from 6 s (bands at 1 k-point) to 14 s (bands at 320 k-points) on 16 vCPUs, summing to 71 s.", "BoltzTraP2, band interpolation and Boltzmann transport (28 atoms, 4 bands, 641 irreducible k-points): 10 s on 4 vCPUs (AMD EPYC).", "Together these used 20 vCPU-minutes."]}}